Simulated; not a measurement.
{"formula": "La5Ge3", "space_group": "P6_3/mcm", "property": "shifts of the vibrations at Γ with pressure", "method": {"name": "harmonic modes at Γ, from force constants by displacements in r²SCAN, in cells with 2% less and more volume, with the shape and atoms relaxed, in the same magnetic order", "program": "The DFT code, with our own scripts for the modes and their slopes", "known_error": "In our only test on a metal, Sb, the slope was nearly twice the measured one, while in 14 insulators without moments, half of 62 measured slopes, all under 10 cm⁻¹ per GPa, were met within 0.4."}, "notes": ["A Grüneisen parameter is −d ln ν/d ln V, and a slope is that times the frequency over the bulk modulus, both at zero pressure and 0 K.", "A line whose frequency is imaginary or zero is given no shift.", "Under 50 cm⁻¹ neither a Grüneisen parameter nor a slope counts as a value, since a small error in the forces can change them much.", "In our tests, two codes' Grüneisen parameters differed by up to 0.15 for lines above 170 cm⁻¹, and mostly by up to 0.4 for those from 90 to 150, and none under 90 was compared. For a line near 90 cm⁻¹ that pressure softens fast, they were −5.9 and −4.4.", "A negative frequency is an imaginary one.", "The k-points can move a metal's low modes far: in our tests a denser mesh raised one by half in one metal, and made a large imaginary one real in another."], "caution": "Some of these results are doubtful; see the notes after them.", "values": {"highest_mode_slope_cm-1_per_GPa": null, "highest_mode_gruneisen_parameter": null, "least_gruneisen_parameter_of_modes_from_50_cm-1": null, "modes": [{"frequency_cm-1": -38, "symmetry": "E1g", "allowed_in": "Raman", "gruneisen_parameter": null, "slope_cm-1_per_GPa": null, "kinetic_energy_and_motion": "La 83%, Ge 17%"}, {"frequency_cm-1": 43, "symmetry": "B1u", "allowed_in": "neither Raman nor infrared", "gruneisen_parameter": null, "slope_cm-1_per_GPa": null, "kinetic_energy_and_motion": "La 99%"}, {"frequency_cm-1": 51, "symmetry": "E2g", "allowed_in": "Raman", "gruneisen_parameter": null, "slope_cm-1_per_GPa": null, "kinetic_energy_and_motion": "La 99%"}, {"frequency_cm-1": 51, "symmetry": "A2u", "allowed_in": "infrared", "gruneisen_parameter": null, "slope_cm-1_per_GPa": null, "kinetic_energy_and_motion": "La 78%, Ge 22%"}, {"frequency_cm-1": 59, "symmetry": "B2g", "allowed_in": "neither Raman nor infrared", "gruneisen_parameter": null, "slope_cm-1_per_GPa": null, "kinetic_energy_and_motion": "La 93%"}, {"frequency_cm-1": 59, "symmetry": "E2u", "allowed_in": "neither Raman nor infrared", "gruneisen_parameter": null, "slope_cm-1_per_GPa": null, "kinetic_energy_and_motion": "La 93%"}, {"frequency_cm-1": 64, "symmetry": "E2g", "allowed_in": "Raman", "gruneisen_parameter": null, "slope_cm-1_per_GPa": null, "kinetic_energy_and_motion": "La 81%, Ge 19%"}, {"frequency_cm-1": 68, "symmetry": "E1g", "allowed_in": "Raman", "gruneisen_parameter": null, "slope_cm-1_per_GPa": null, "kinetic_energy_and_motion": "La 95%"}, {"frequency_cm-1": 74, "symmetry": "A1g", "allowed_in": "Raman", "gruneisen_parameter": null, "slope_cm-1_per_GPa": null, "kinetic_energy_and_motion": "La 88%"}, {"frequency_cm-1": 75, "symmetry": "B1g", "allowed_in": "neither Raman nor infrared", "gruneisen_parameter": null, "slope_cm-1_per_GPa": null, "kinetic_energy_and_motion": "La 100%"}, {"frequency_cm-1": 78, "symmetry": "E1u", "allowed_in": "infrared", "gruneisen_parameter": null, "slope_cm-1_per_GPa": null, "kinetic_energy_and_motion": "La 94%"}, {"frequency_cm-1": 79, "symmetry": "A2g", "allowed_in": "neither Raman nor infrared", "gruneisen_parameter": null, "slope_cm-1_per_GPa": null, "kinetic_energy_and_motion": "La 68%, Ge 32%"}, {"frequency_cm-1": 86, "symmetry": "B2u", "allowed_in": "neither Raman nor infrared", "gruneisen_parameter": null, "slope_cm-1_per_GPa": null, "kinetic_energy_and_motion": "La 80%, Ge 20%"}, {"frequency_cm-1": 90, "symmetry": "E2u", "allowed_in": "neither Raman nor infrared", "gruneisen_parameter": null, "slope_cm-1_per_GPa": null, "kinetic_energy_and_motion": "Ge 74%, La 26%; stretches La–Ge"}, {"frequency_cm-1": 90, "symmetry": "E2u", "allowed_in": "neither Raman nor infrared", "gruneisen_parameter": null, "slope_cm-1_per_GPa": null, "kinetic_energy_and_motion": "La 81%, Ge 19%"}, {"frequency_cm-1": 92, "symmetry": "A2g", "allowed_in": "neither Raman nor infrared", "gruneisen_parameter": null, "slope_cm-1_per_GPa": null, "kinetic_energy_and_motion": "La 93%"}, {"frequency_cm-1": 92, "symmetry": "B1u", "allowed_in": "neither Raman nor infrared", "gruneisen_parameter": null, "slope_cm-1_per_GPa": null, "kinetic_energy_and_motion": "La 72%, Ge 28%"}, {"frequency_cm-1": 106, "symmetry": "E1u", "allowed_in": "infrared", "gruneisen_parameter": null, "slope_cm-1_per_GPa": null, "kinetic_energy_and_motion": "La 83%, Ge 17%"}, {"frequency_cm-1": 107, "symmetry": "A2u", "allowed_in": "infrared", "gruneisen_parameter": null, "slope_cm-1_per_GPa": null, "kinetic_energy_and_motion": "Ge 54%, La 46%; stretches La–Ge"}, {"frequency_cm-1": 108, "symmetry": "E1g", "allowed_in": "Raman", "gruneisen_parameter": null, "slope_cm-1_per_GPa": null, "kinetic_energy_and_motion": "Ge 78%, La 22%; stretches La–Ge"}, {"frequency_cm-1": 112, "symmetry": "E2g", "allowed_in": "Raman", "gruneisen_parameter": null, "slope_cm-1_per_GPa": null, "kinetic_energy_and_motion": "La 79%, Ge 21%"}, {"frequency_cm-1": 116, "symmetry": "B2g", "allowed_in": "neither Raman nor infrared", "gruneisen_parameter": null, "slope_cm-1_per_GPa": null, "kinetic_energy_and_motion": "Ge 93%"}, {"frequency_cm-1": 141, "symmetry": "E2g", "allowed_in": "Raman", "gruneisen_parameter": null, "slope_cm-1_per_GPa": null, "kinetic_energy_and_motion": "Ge 95%; stretches La–Ge"}, {"frequency_cm-1": 142, "symmetry": "A1g", "allowed_in": "Raman", "gruneisen_parameter": null, "slope_cm-1_per_GPa": null, "kinetic_energy_and_motion": "Ge 88%; stretches La–Ge"}, {"frequency_cm-1": 143, "symmetry": "B1u", "allowed_in": "neither Raman nor infrared", "gruneisen_parameter": null, "slope_cm-1_per_GPa": null, "kinetic_energy_and_motion": "Ge 71%, La 29%; stretches La–Ge"}, {"frequency_cm-1": 144, "symmetry": "E1u", "allowed_in": "infrared", "gruneisen_parameter": null, "slope_cm-1_per_GPa": null, "kinetic_energy_and_motion": "Ge 83%, La 17%; stretches La–Ge"}, {"frequency_cm-1": 146, "symmetry": "A2g", "allowed_in": "neither Raman nor infrared", "gruneisen_parameter": null, "slope_cm-1_per_GPa": null, "kinetic_energy_and_motion": "Ge 61%, La 39%; stretches La–Ge"}, {"frequency_cm-1": 149, "symmetry": "E1u", "allowed_in": "infrared", "gruneisen_parameter": null, "slope_cm-1_per_GPa": null, "kinetic_energy_and_motion": "Ge 71%, La 29%; stretches La–Ge"}, {"frequency_cm-1": 149, "symmetry": "B2u", "allowed_in": "neither Raman nor infrared", "gruneisen_parameter": null, "slope_cm-1_per_GPa": null, "kinetic_energy_and_motion": "Ge 80%, La 20%; stretches La–Ge"}, {"frequency_cm-1": 153, "symmetry": "E2g", "allowed_in": "Raman", "gruneisen_parameter": null, "slope_cm-1_per_GPa": null, "kinetic_energy_and_motion": "Ge 65%, La 35%; stretches La–Ge"}], "bulk_modulus_GPa": 52, "percent_change_of_axes_for_1_percent_of_volume": {"a": 0.23, "c": 0.55}}, "structure": {"cell": {"a": 9.028, "c": 6.955}, "sites": [["La", "4d", "1/3", "2/3", 0], ["La", "6g", 0.2502, 0, 0.25], ["Ge", "6g", 0.6091, 0, 0.25]], "relaxed_in": "r²SCAN", "starting_structure": "a calculated one from the Materials Project"}, "ground_state": {"method": "r²SCAN", "program": "dft", "energy_above_hull_meV_per_atom": 45, "magnetic_order": "ferromagnetic", "kind_of_order_is_decided_in_this_method": false}, "notes_on_the_results": {"notes": ["The line at 59 cm⁻¹ moves too unevenly on the two sides to have a single slope. Squeezing and stretching give Grüneisen parameters of −2.80 and 0.77. Any other figure for such a line is the mean of the two sides', and counts as no value.", "If it's really a metal, free electrons largely hide the infrared lines.", "An imaginary frequency means that in r²SCAN the crystal would distort along that vibration. Moving the atoms along the vibration at 38i cm⁻¹ would lower the space group to C2/c or C2/m, or further, depending on how its components are combined.", "No shift counts as a value, since the structure is unstable as calculated.", "Its harmonic spectrum, by frozen waves, has a mode of 37i cm⁻¹ at Γ, so the crystal may distort at 0 K, and all of this is for the undistorted structure. r²SCAN can invent an imaginary mode in a magnetic metal: in our test it gave a stable ferromagnet (hcp Co) a large one, in two programs.", "The remaining notes are on the crystal's structure and ground state.", "The magnetic order is undecided, since a rougher run with opposed spins, which are slight within the atomic spheres, ended near or below parallel spins and wasn't followed up. DFT often gives a metal weak moments that the real one lacks, so this one's may not be real."]}, "run_times": {"this_property": ["r²SCAN relaxation in a fixed cell, 5 runs (16 atoms, 252 k-points, spin-polarised): from 55 s (2 steps) to 1.7 min (3 steps) on 16 vCPUs (AMD EPYC), summing to 6.7 min.", "r²SCAN finite-difference Γ-point phonons with their ground state, 3 runs (16 atoms, 252 k-points, spin-polarised): 15 to 19 min each on 16 vCPUs (AMD EPYC), summing to 50 min.", "Together these used 15 vCPU-hours."]}}